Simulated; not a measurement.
{"formula": "NbMo4", "space_group": "C2/m", "property": "surface energy and work function", "of": {"face": "(1 0 0)", "terminations": ["Mo, with Mo at 1.28 Å, Mo at 2.55 Å and Mo at 3.83 Å beneath it as cut", "Nb, with Mo at 1.32 Å beneath it as cut"]}, "method": {"name": "r²SCAN on a slab", "program": "dft", "known_error": "In our r²SCAN tests, work functions were 0.2 eV too low on average and up to 0.7 (37 faces of 16 crystals), and five elements' mean surface energies within 21% of measurement; compounds' are untested."}, "notes": ["The surface stress is rough: in our test on one face of a metal, it went from 0.8 to 1.9 N/m with the mesh and the thickness.", "The cut breaks 48.4 Nb–Mo (2.76 to 3.19 Å) and 16.1 Mo–Mo (2.80 to 3.23 Å) bonds per nm², for the two new faces together.", "The slab's two sides differ, so its energy and stress are their means, and any pair of numbers is in the order of the terminations.", "The slab is bare and stoichiometric. A learned potential (PET-OMat) chose its cut and starting positions, from which r²SCAN relaxed it, with its middle held. A reconstruction may have been missed, and no other thickness was tried."], "structure": {"cell": {"a": 13.07, "b": 4.491, "c": 2.76, "beta": 97.99}, "sites": [["Nb", "2a", 0, 0, 0], ["Mo", "4i", 0.2012, 0, 0.7964], ["Mo", "4i", 0.3978, 0, 0.5977]], "relaxed_in": "r²SCAN", "starting_structure": "a calculated one from the Alexandria database", "slab": {"atoms": 10, "thickness_A": 12.9, "surface_cell": {"a": 2.76, "b": 4.49, "gamma": 90.0}}}, "values": {"mean_surface_energy_J_per_m2": 3.08, "work_function_eV": [3.98, 3.57], "mean_tensile_surface_stress_averaged_over_directions_N_per_m": 3.1, "outer_atoms_move_out_from_slab_middle_A": [{"Mo": -0.19}, {"Nb": -0.13}]}, "ground_state": {"method": "r²SCAN", "program": "dft", "energy_above_hull_meV_per_atom": 14, "magnetic_order": "none"}, "run_times": {"this_property": ["The learned potential PET-OMat, first guess at the structure, which DFT may not use (5 atoms): 7 s on 4 vCPUs (AMD EPYC).", "The learned potential PET-OMat, screening and relaxations of candidate slabs, 3 runs (at most 112 atoms): from 25 s (1 face) to 91 s (14 faces) on 16 vCPUs (AMD EPYC), summing to 2.4 min.", "r²SCAN relaxation in a fixed cell, 3 runs (cell with vacuum): from 21 s (10 atoms, 126 k-points, 4 steps) to 75 s (20 atoms, 84 k-points, 5 steps) on 16 vCPUs (Intel Xeon), summing to 2.6 min.", "r²SCAN single point, 6 runs: from 18 s (5 atoms, 2,560 k-points) to 81 s (30 atoms, 91 k-points, cell with vacuum) on 16 vCPUs (Intel Xeon), summing to 4.0 min.", "Together these used 2.4 vCPU-hours.", "These runs were for 3 cuts of its faces together."]}}